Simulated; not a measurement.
{"formula": "RuSe2", "space_group": "Pa-3", "property": "electric field gradients and quadrupole couplings", "method": {"name": "r²SCAN", "program": "dft", "known_error": "In our tests on 74 crystals, 83 quadrupole couplings of various elements lay typically 10% from the measured ones, and within 25% four times in five, though small ones can be far off."}, "notes": ["The gradients are for atoms at rest. Vzz is the tensor's principal value of largest size. A coupling is the size of eQVzz/h, for the isotope's tabulated quadrupole moment Q (Stone, IAEA, INDC(NDS)-0833, 2021)."], "structure": {"cell": {"a": 5.971}, "sites": [["Ru", "4a", 0, 0, 0], ["Se", "8c", 0.3803, 0.3803, 0.3803]], "relaxed_in": "r²SCAN", "starting_structure": "a measured one from the Crystallography Open Database"}, "values": {"sites": {"Ru": {"Vzz_1e21_V_per_m2": -5.68, "asymmetry": 0.0, "Vzz_axis": "along ⟨111⟩", "isotope": "101Ru", "quadrupole_coupling_size_MHz": 63.2, "highest_NQR_line_MHz": 19.0}, "Se": {"Vzz_1e21_V_per_m2": 29.1, "asymmetry": 0.0}}}, "ground_state": {"method": "r²SCAN", "program": "dft", "energy_above_hull_meV_per_atom": 0, "magnetic_order": "none"}, "notes_on_the_results": {"notes": ["Among the atoms of Ru, Vzz lies along 4 different directions.", "By Löwdin's projections, Ru's d orbitals hold 7.41 electrons, and dxy + dx²−y² − (dxz + dyz)/2 − dz² is −0.22, with z along the axis of Vzz. These counts move charge from anions to cations, so they compare only between sites with like neighbours, and to about 0.03 electron. A positive imbalance makes Vzz more positive, but uneven p orbitals, which aren't counted, often outweigh it.", "The remaining notes are on the crystal's structure and ground state.", "At its size, the gap in r²SCAN is typically 20 to 40% too narrow, by our tests, and can be under half the real one."]}, "run_times": {"this_property": ["r²SCAN single point with electric field gradients (12 atoms, 250 k-points): 8 s on 4 vCPUs (AMD EPYC).", "r²SCAN single point (12 atoms, 250 k-points): 14 s on 4 vCPUs (AMD EPYC).", "Together these used 88 vCPU-seconds."]}}